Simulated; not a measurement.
{"formula": "MgTi2Mo", "space_group": "P4/mmm", "property": "relaxed structure and formation energy", "method": {"name": "r²SCAN", "program": "dft", "known_error": "On alloys and other crystals with few anions or none in our tests, it missed measured formation enthalpies by 0.05 eV per atom and volumes by 1.5% on average. Its competing phases and elements may have used any of our builds. Put on one zero, their energies agreed within 0.13 meV per atom in nine of ten, but about one magnetic run in fifty ended in another state."}, "notes": ["A learned potential took the relaxation's first steps, and DFT finished it. No distortion of lower symmetry was looked for, except any that an order of spins or orbitals brings, so the crystal may be unstable against one.", "The hull is built from a list of measured and predicted phases of these elements, in the same method. Most of those were relaxed by a learned potential and then loosely by DFT, which in a few left the potential's cell as it was.", "In our tests the cohesive energies of 22 transition metals missed by 0.4 eV per atom on average, and a compound carries its elements' errors in proportion.", "The states at the Fermi level are averaged over about 0.1 eV.", "The formation energy is relative to hcp Mg, ω-Ti (lower in r²SCAN than its usual form) and bcc Mo.", "Our list of phases has no other structure of this formula, so none was compared."], "structure": {"cell": {"a": 3.244, "c": 6.74}, "sites": [["Mg", "1a", 0, 0, 0], ["Ti", "2h", 0.5, 0.5, 0.2911], ["Mo", "1b", 0, 0, 0.5]], "relaxed_in": "r²SCAN", "before_relaxation": {"source": "a calculated one from the Alexandria database", "space_group": "P4/mmm", "cell": {"a": 3.25, "c": 6.744}, "sites": [["Mg", "1a", 0, 0, 0], ["Ti", "2h", 0.5, 0.5, 0.2896], ["Mo", "1b", 0, 0, 0.5]]}}, "values": {"formation_energy_eV_per_atom": -0.016, "energy_above_hull_meV_per_atom": 49, "cohesive_energy_eV_per_atom": 4.19, "band_gap_eV": 0.0, "states_at_fermi_level_per_eV_per_atom": 0.88, "unenhanced_sommerfeld_coefficient_mJ_per_K2_per_mol_of_atoms": 2.07, "density_g_per_cm3": 5.06, "volume_Å3_per_atom": 17.73, "magnetic_order": "none", "dimensions_of_bonding": 3, "is_polar": false, "nearest_neighbours_Å": {"Ti–Mo": 2.69, "Mg–Ti": 3.02}, "neighbours": {"Mg": "8 Ti at 3.02 Å, 4 Mg at 3.24 Å and 2 Mo at 3.37 Å", "Ti": "4 Mo at 2.69 Å, 5 Ti (1 at 2.82 and 4 at 3.24 Å) and 4 Mg at 3.02 Å", "Mo": "8 Ti at 2.69 Å, 4 Mo at 3.24 Å and 2 Mg at 3.37 Å"}, "lowest_mixture_of_other_formulas": [{"formula": "Ti2Mo", "space_group": "C2/m", "share_of_atoms": 0.75, "formation_energy_eV_per_atom": -0.087, "structure_is_by_analogy": true}, {"formula": "Mg", "share_of_atoms": 0.25}], "energy_above_that_mixture_meV_per_atom": 49}, "notes_on_the_results": {"notes": ["No lower state came from starting with parallel or opposed spins. The first, coarse run had moments, which died in the relaxation."]}, "run_times": {"relaxation_and_ground_state": ["The learned potential PET-MAD, first guess at the structure, which DFT may not use (4 atoms): 14 s on 4 vCPUs (AMD EPYC).", "r²SCAN single point, 16 runs: from 5 s (4 atoms, 576 k-points, light settings) to 23 s (8 atoms, 288 k-points, spin-polarised, light settings) on 4 vCPUs (AMD EPYC), summing to 3.4 min.", "r²SCAN relaxation, 2 runs (4 atoms, 512 k-points, spin-polarised, 5 steps): 20 to 21 s each on 4 vCPUs (AMD EPYC).", "r²SCAN relaxation (4 atoms, 2,800 k-points, 5 steps): 12 s on 16 vCPUs (AMD EPYC).", "r²SCAN single point with band energies (4 atoms, 576 k-points, bands at 269 k-points): 11 s on 4 vCPUs (AMD EPYC).", "Together these used 21 vCPU-minutes."]}}